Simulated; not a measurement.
{"material": "amorphous Ge₂₀Ag₁₁Se₄₇S₂₂", "nominal_atomic_percent": {"Ag": 11.0, "Ge": 20.0, "S": 22.0, "Se": 47.0}, "how_its_cells_were_made": "The learned potential PET-MAD-S 1.6 cooled 6 melts of about 99 atoms (starting temperature 1200 to 1400 K) at 13 to 15 K/ps, under 1 GPa and with its pressure corrected to DFT's, to 45% of their starting temperature, and then to 300 K in a few ps. VASP, in r²SCAN+rVV10 without spin, then relaxed each glass's atoms and volume at 0 K. The melts were cooled under a load, which was chosen to bring six trial glasses near their measured densities. So fast a quench leaves more disorder than a real glass has, and the composition may really crystallise or unmix.", "cell": "Number 6 of 6. One cell's values scatter about the glass's.", "atoms_in_the_cell": {"Ag": 12, "Ge": 20, "S": 22, "Se": 47}, "structure": {"method": "A learned potential's quench, last relaxed in r²SCAN+rVV10 by our DFT code.", "cubic_cell_side_angstrom": 13.824, "positions_angstrom": {"Ag": [[7.29, 1.67, 3.65], [4.25, 3.41, 7.86], [3.34, 7.78, 8.94], [12.29, 13.23, 0.8], [5.94, 8.79, 12.95], [9.43, 3.79, 12.39], [6.72, 2.86, 11.79], [5.44, 0.65, 0.47], [2.41, 4.49, 11.87], [1.07, 7.9, 6.78], [8.05, 5.38, 6.3], [1.19, 2.31, 10.36]], "Ge": [[10.05, 2.05, 5.21], [0.82, 11.58, 7.52], [2.4, 11.5, 9.47], [7.97, 9.38, 6.87], [11.97, 6.34, 2.08], [9.9, 10.62, 11.06], [2.45, 9.81, 12.99], [12.63, 2.96, 0.99], [5.45, 10.58, 7.91], [12.85, 12.43, 10.3], [9.12, 8.46, 3.64], [0.15, 5.89, 9.25], [10.55, 7.66, 8.62], [4.16, 11.87, 1.87], [13.14, 5.91, 12.7], [9.76, 0.35, 10.63], [2.97, 11.02, 5.23], [4.57, 4.85, 4.36], [2.56, 0.87, 6.72], [4.99, 6.61, 1.96]], "S": [[2.14, 7.85, 0.29], [1.97, 2.74, 5.55], [10.01, 8.43, 10.69], [12.68, 11.18, 8.48], [4.56, 12.1, 9.3], [5.72, 1.6, 5.75], [0.6, 13.6, 6.6], [11.41, 11.07, 3.76], [11.9, 0.59, 9.98], [12.84, 7.7, 8.59], [6.4, 8.41, 1.71], [6.01, 4.74, 2.56], [8.58, 10.54, 12.93], [0.8, 10.14, 5.79], [0.98, 6.52, 11.29], [1.0, 11.27, 0.1], [3.01, 1.51, 8.76], [7.09, 13.6, 2.16], [3.57, 6.77, 3.65], [6.15, 11.91, 2.91], [7.03, 11.39, 6.54], [11.86, 11.31, 11.96]], "Se": [[7.14, 1.47, 7.45], [3.21, 9.97, 2.98], [7.16, 5.32, 13.07], [12.3, 1.44, 13.12], [8.78, 2.33, 10.05], [8.41, 7.5, 1.59], [11.99, 2.64, 6.5], [9.51, 5.64, 8.42], [13.65, 2.45, 3.07], [4.74, 1.08, 11.84], [3.89, 6.59, 13.6], [10.47, 0.77, 3.21], [0.19, 5.74, 5.22], [12.19, 7.69, 0.09], [0.44, 10.37, 2.04], [7.38, 12.37, 12.72], [5.49, 6.18, 9.77], [7.37, 7.83, 5.15], [3.09, 0.02, 1.65], [0.3, 5.67, 2.83], [9.34, 0.01, 13.22], [4.72, 4.24, 10.69], [8.33, 1.94, 0.13], [4.39, 13.58, 5.63], [0.61, 4.4, 0.12], [3.31, 2.9, 3.81], [11.84, 10.77, 1.58], [8.97, 0.35, 6.51], [11.98, 4.95, 6.17], [7.14, 6.98, 11.51], [4.05, 9.2, 6.65], [12.78, 0.29, 3.38], [9.03, 12.15, 9.51], [8.7, 3.73, 4.39], [12.86, 3.82, 9.72], [2.06, 5.71, 7.96], [2.76, 2.05, 12.58], [10.32, 9.4, 6.98], [6.91, 9.02, 8.99], [4.51, 10.94, 13.27], [1.25, 13.05, 10.91], [2.03, 9.41, 10.58], [11.27, 7.56, 4.01], [10.74, 4.43, 1.31], [9.24, 10.88, 3.67], [11.48, 5.03, 11.25], [5.33, 5.27, 6.51]]}}, "density": {"method": "The volume that VASP's r²SCAN+rVV10 gave after the learned potential's quench.", "known_error": "It was about 4% under the measured density in 32 chalcogenide glasses and films.", "g_per_cm3": 4.5}, "thermal_conductivity": {"method": "Calculated by the harmonic theory of Allen and Feldman, in r²SCAN+rVV10 without spin, by our plane-wave PAW DFT code. That relaxed the cell's atoms again at its volume, to 0.003 eV/Å, and found its force constants by perturbation theory, at 420 eV and Γ. They were interpolated to 4×4×4 wavevectors. The long-ranged forces of the Born charges are left out in this cell, where the filled and empty levels at that k-point, which may be a defect's, lie within 0.5 eV, and the levels there are smeared by 0.05 eV. A mode's diffusivity sums its couplings to the others by the heat flux, and we gave that sum's delta function a Gaussian's standard deviation of 0.42 meV, which is four spacings of the lower half of the modes. The modes have Bose–Einstein statistics, and the structure is frozen at every temperature. Anharmonicity, the long free paths of sound waves, any electrons' heat and a film's interfaces are left out.", "known_error": "It usually reads low, and it failed its check on changes. For about 35 chalcogenide glasses and films at room temperature, it gave a median of about 0.75 of the measured value, and 0.6 to 1.15 for eight in ten. Most bulk selenides read about 0.7, as did Ge₂Sb₂Te₅, the best-measured film, while one laboratory's films and two Te-rich glasses mostly read high. It followed the changes among bulk Ge–Ga–Se glasses, but among like tellurides it did worse than assuming none. Other temperatures are unchecked, and many such glasses soften or crystallise below 600 K.", "at_300_k_w_per_m_k": 0.172, "along_x_y_and_z_at_300_k_w_per_m_k": [0.175, 0.171, 0.169], "by_temperature_w_per_m_k": {"100 K": 0.154, "150 K": 0.164, "200 K": 0.168, "250 K": 0.17, "300 K": 0.172, "400 K": 0.173, "500 K": 0.173, "600 K": 0.174}}, "run_times": ["r²SCAN+rVV10 relaxation, perturbation theory and Allen–Feldman sums in our DFT code (101 atoms): 2,263 s on 16 vCPUs (AMD EPYC)."]}